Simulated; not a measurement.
{"formula": "CaNiH3", "space_group": "Pm-3m", "property": "electric field gradients and quadrupole couplings", "method": {"name": "r²SCAN", "program": "dft", "known_error": "In our tests on 74 crystals, 83 quadrupole couplings of various elements lay typically 10% from the measured ones, and within 25% four times in five, though small ones can be far off."}, "notes": ["The gradients are for atoms at rest. Vzz is the tensor's principal value of largest size. A coupling is the size of eQVzz/h, for the isotope's tabulated quadrupole moment Q (Stone, IAEA, INDC(NDS)-0833, 2021).", "Our tests had no ²H."], "values": {"sites": {"Ca": {"Vzz_1e21_V_per_m2": 0.0}, "Ni": {"Vzz_1e21_V_per_m2": 0.0}, "H": {"Vzz_1e21_V_per_m2": 0.4, "asymmetry": 0.0, "Vzz_axis": "along ⟨100⟩ (towards a neighbouring Ni)", "isotope": "2H", "quadrupole_coupling_size_MHz": 0.028, "highest_NQR_line_MHz": 0.021}}}, "structure": {"cell": {"a": 3.499}, "sites": [["Ca", "1a", 0, 0, 0], ["Ni", "1b", 0.5, 0.5, 0.5], ["H", "3c", 0, 0.5, 0.5]], "relaxed_in": "r²SCAN", "starting_structure": "a measured one, of the deuterated compound, from the Crystallography Open Database"}, "ground_state": {"method": "r²SCAN", "program": "dft", "energy_above_hull_meV_per_atom": 0, "magnetic_order": "none"}, "notes_on_the_results": {"notes": ["Among the atoms of H, Vzz lies along 3 different directions."]}, "run_times": {"this_property": ["r²SCAN single point with electric field gradients, 2 runs (5 atoms): 5 s (9,826 k-points) and 6 s (4,394 k-points) on 4 vCPUs."]}}